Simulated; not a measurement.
{"formula": "CdMn7O12", "space_group": "Im-3", "property": "band gap", "method": {"name": "HSE06, without phonons or spin–orbit coupling", "program": "dft", "known_error": "In our tests HSE06 and r²SCAN disagreed on which magnets are half-metals, as on Co₂MnSi and Co₂FeSi, and we have no test of one spin's gap against measurement."}, "notes": ["HSE06 exaggerates a metal's splitting of the spins, and can make a half-metal of one that really has no such gap, or no moments.", "The calculation keeps the crystal's symmetry, so it could miss a gap that needs orbitals or charges to order, or atoms to pair.", "The remaining notes are on the crystal's structure and ground state.", "r²SCAN+U can choose the wrong magnetic order, or give one to a crystal that really has none."], "caution": "The crystal's structure or ground state is in some doubt; see the notes after the results.", "values": {"band_gap_eV": 0.0, "gap_of_one_spin_eV": 4.3, "sizes_of_the_largest_moments_within_atomic_spheres_μB": {"Mn": 3.42}}, "structure": {"cell": {"a": 7.386}, "sites": [["Cd", "2a", 0, 0, 0], ["Mn", "6b", 0, 0.5, 0.5], ["Mn", "8c", 0.25, 0.25, 0.25], ["O", "24g", 0, 0.1786, 0.3097]], "relaxed_in": "r²SCAN+U (U = 1.7 eV on Mn)", "starting_structure": "a calculated one from the Materials Project"}, "ground_state": {"method": "r²SCAN+U", "program": "dft", "energy_above_hull_meV_per_atom": 30, "band_gap_eV": 0.0, "magnetic_order": "ferromagnetic", "kind_of_order_is_decided_in_this_method": false}, "notes_on_the_results": {"notes": ["It is a half-metal in HSE06: the minority spin has a gap of 4.30 eV, with the Fermi level about 2.6 eV above the gap's lower edge.", "In r²SCAN+U it is a half-metal too.", "The remaining notes are on the crystal's structure and ground state.", "The Mn ions lie on a symmetry axis and, by a rough count from the net moment, may have their d level partly filled, and no run started from a Jahn–Teller distortion that alternates from ion to ion. So r²SCAN+U could have missed a gap that needs such a distortion, or an order of the orbitals or charges.", "The ground state's Fermi level lies about 1.0 eV above a gap of about 0.4 eV, with 3 electrons between them for every 20 atoms.", "The crystal comes out as a metal with its U, which suits insulators: a U favours moments, and an order of charges or orbitals that would open a gap can be missed."]}, "run_times": {"this_property": ["HSE06 single point with band energies (20 atoms, 5×5×5 k-mesh, bands at 7 k-points, spin-polarised): 8.8 min on 16 vCPUs (AMD EPYC).", "HSE06 single point with band energies (20 atoms, 5×5×5 k-mesh, bands at 7 k-points, spin-polarised): 4.7 min on 32 vCPUs (AMD EPYC).", "PBEsol+U single point, 6 runs (20 atoms, 3×3×3 k-mesh, spin-polarised): 8 to 15 s each on 4 vCPUs (AMD EPYC), summing to 72 s.", "PBEsol+U search for the lowest filling of the orbitals (20 atoms, 3×3×3 k-mesh, spin-polarised, light settings): 1.9 min on 4 vCPUs (AMD EPYC).", "Together these used 5.1 vCPU-hours."]}}